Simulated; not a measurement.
{"formula": "CaPt3P", "space_group": "I4mm", "property": "electric field gradients and quadrupole couplings", "method": {"name": "r²SCAN", "program": "dft", "known_error": "In our tests on 74 crystals, 83 quadrupole couplings of various elements lay typically 10% from the measured ones, and within 25% four times in five, though small ones can be far off."}, "notes": ["The gradients are for atoms at rest. Vzz is the tensor's principal value of largest size. A coupling is the size of eQVzz/h, for the isotope's tabulated quadrupole moment Q (Stone, IAEA, INDC(NDS)-0833, 2021). A site's number counts its element's sites in the structure's order.", "Spin–orbit coupling is left out, which can move the gradients at and beside Pt. In our tests it moved some heavy elements' by next to nothing, and Bi's in Bi₂Se₃ by over half."], "caution": "Some of these results are doubtful; see the notes after them.", "structure": {"cell": {"a": 4.011, "c": 10.824}, "sites": [["Ca", "2a", 0, 0, 0], ["Pt", "2a", 0, 0, 0.4219], ["Pt", "4b", 0, 0.5, 0.2408], ["P", "2a", 0, 0, 0.6257]], "relaxed_in": "r²SCAN", "starting_structure": "a calculated one from the Alexandria database"}, "values": {"sites": {"Ca": {"Vzz_1e21_V_per_m2": 1.21, "asymmetry": 0.0, "Vzz_axis": "along c", "isotope": "43Ca", "quadrupole_coupling_size_MHz": 1.2, "highest_NQR_line_MHz": 0.257}, "Pt1": {"Vzz_1e21_V_per_m2": null}, "Pt2": {"Vzz_1e21_V_per_m2": null}, "P": {"Vzz_1e21_V_per_m2": -3.25, "asymmetry": 0.0}}}, "ground_state": {"method": "r²SCAN", "program": "dft", "energy_above_hull_meV_per_atom": 20, "magnetic_order": "none"}, "notes_on_the_results": {"notes": ["In 10²¹ V/m², Vzz comes out as −16.7 (asymmetry 0.00) at Pt1 and −5.04 (asymmetry 0.80) at Pt2. That isn't given as a value, since it's what is left of large parts that cancel, on which our codes have disagreed.", "At P, a coarser mesh of k-points may change the gradient by up to a quarter, or by 0.04 × 10²¹ V/m² where it is small.", "Where the asymmetry is near 1, Vzz's sign and axis say little.", "The remaining notes are on the crystal's structure and ground state.", "The crystal lies 20 meV per atom above another structure of this formula, one built by analogy with a form of EuPt₃P, in space group P4/nmm."]}, "run_times": {"this_property": ["r²SCAN single point with electric field gradients, 2 runs (5 atoms): 36 s (2,048 k-points) and 58 s (4,608 k-points) on 4 vCPUs (Intel Xeon)."]}}